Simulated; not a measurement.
{"material": "amorphous SiO₂/largely crystalline HfO₂ with an oxide layer of 75% Pb and 25% Cs", "family": "dipole layers between amorphous silica and largely crystalline hafnia", "design": {"dopant": "Cs", "codopant": "Pb", "share": 75}, "added_cations_1e14_per_cm2": {"Cs": 1.81, "Pb": 5.44}, "method": "Learned potentials made this structure. NEP89 quenched the two films, and PET-MAD relaxed them, and then, with every mass set to 25 u, melted the middle of the stack at 5000 K, held it at 3200 K for 4.5 ps, cooled it to 1400 K in 9 ps and then to 100 K, and relaxed it. r²SCAN at 500 eV (PAW, Γ point, dipole correction) then relaxed it for up to 12 steps, towards 0.12 eV/Å. Atoms tagged 0 stayed where the potentials put them, and those tagged 2 moved as one body. The undoped stacks' and crystalline oxides' values were calculated beforehand in the DFT code, with the same PAW files. A threshold shift is the vacuum step of a blank, which is the same stack with a layer of HfO₂, less this stack's.", "check_against_measurements": "This method missed its check: for six elements, differences between mean shifts were 0.32 V off, where 0.25 was allowed and predicting no change gives 0.44. That supports a large change's direction, and not its size. The other quantities are unchecked. No measured shift was compared for Cs. No measured shift was compared for Pb.", "limits": "There is no silicon channel, gate metal or fixed charge, and the layer was put at the interface by hand. The potentials have no explicit long-range electrostatics. PET-MAD's energies favour large dipoles more than r²SCAN's do, so it probably exaggerates differences between layers. The slab's free faces can set its gap. The melt's height is fixed by an assumed volume for each oxide, which the added thickness mostly repeats.", "note": "This is one small glass. Its step scatters from glass to glass by 0.6 to 1.2 V, depending on the layer, so only the mean of many is a prediction. A state's shares are as the DFT code divides it among the atoms, and another division would give other shares.", "zero_of_the_shifts": "The blank only adds HfO₂ to HfO₂, which should shift nothing, yet its vacuum step lies 0.26 ± 0.05 V from that of the stack with no layer, for an unknown cause. So the zero of these shifts is unsure by about that much, and those from the blank were mostly more negative than the measured ones.", "threshold_shift_of_all_cells_V": {"mean": -1.32, "standard_error": 0.08, "cells": 127, "mean_from_the_stack_with_no_layer": -1.052}, "r2SCAN": {"vacuum_step_hafnia_less_silica_eV": 0.391, "slab_gap_eV": 3.202, "highest_filled_state_shares": {"O": 0.95, "Si": 0.0, "Hf": 0.05, "Cs": 0.0, "Pb": 0.0}, "lowest_empty_state_shares": {"O": 0.41, "Si": 0.0, "Hf": 0.08, "Cs": 0.01, "Pb": 0.5}, "threshold_shift_V": -1.681, "largest_force_left_eV_per_angstrom": 0.513, "dopants": {"Cs": {"effective_coordination_number": 5.84, "oxygen_bond_angstrom": 3.152, "share_of_its_oxygens_on_Si": 0.5, "share_of_its_oxygens_on_Hf": 0.5}, "Pb": {"effective_coordination_number": 3.97, "oxygen_bond_angstrom": 2.388, "share_of_its_oxygens_on_Si": 0.09, "share_of_its_oxygens_on_Hf": 0.91}}, "Si_O_Si_bridges": 47, "oxygens_on_one_Si": 2, "O_O_bonds": 0}, "structure_from_the_learned_potentials": {"cell_angstrom": [10.5, 10.5, 30.0], "elements": "O Si O Si O O O Si Si Si Si O O O O O O O Si O O O O O O O O Si Si O O O Si Si Si Si O O O O O Si O Si Si O O Si O O O Si Si Si O O Si O O O O O O O O O O Si Si O O Si O O O Hf Hf O O O O Hf Hf O O Hf O O O Hf Hf O Hf O O O O O O Hf Hf Hf O Hf Hf O O O O O O O O O Hf Hf Hf O O O O Hf Hf O O O Hf O O Hf O Hf Hf O Hf O O O O Hf O O O O O Cs Pb Pb O Pb O O O Cs Pb O Pb Pb O", "tags": "000111001000100001110011001000101100001100001110000111111100111110111110122111221122221221111121112222111211111111122221222222111121212122122222111111111111111", "positions_angstrom": [[5.39, 8.342, 5.879], [2.246, 3.444, 5.963], [2.34, 6.485, 7.947], [2.352, 8.931, 11.598], [9.162, 5.256, 10.728], [6.17, 9.271, 12.637], [1.194, 2.421, 5.245], [0.856, 8.887, 6.461], [7.835, 4.598, 10.103], [4.861, 2.137, 6.577], [2.404, 6.354, 6.318], [0.125, 1.775, 7.57], [9.74, 9.269, 10.301], [1.341, 10.381, 6.024], [5.27, 7.155, 8.194], [6.27, 3.005, 6.589], [5.158, 4.375, 8.438], [3.231, 3.841, 10.101], [1.624, 1.289, 11.194], [5.489, 6.69, 12.714], [3.773, 2.955, 5.67], [7.704, 4.504, 8.473], [8.724, 9.891, 12.666], [3.397, 4.666, 12.793], [3.962, 6.274, 5.949], [1.108, 8.76, 8.059], [2.364, 8.055, 10.243], [6.443, 4.4, 7.442], [5.823, 9.786, 6.492], [7.312, 9.922, 5.904], [7.417, 10.384, 10.43], [1.628, 7.661, 5.723], [6.548, 5.441, 12.529], [6.444, 2.671, 11.599], [0.986, 2.712, 8.55], [5.941, 8.342, 9.05], [6.418, 5.698, 6.45], [5.719, 9.681, 8.121], [2.611, 0.016, 11.334], [0.851, 8.856, 12.306], [4.353, 1.982, 8.128], [0.433, 1.247, 6.067], [5.031, 0.62, 6.019], [8.786, 10.09, 6.456], [10.111, 9.79, 11.788], [5.227, 8.315, 10.485], [3.59, 8.449, 12.526], [1.553, 7.498, 8.96], [9.752, 8.802, 6.193], [9.444, 0.815, 5.604], [1.853, 4.984, 5.628], [2.57, 4.074, 11.597], [0.152, 5.195, 10.167], [5.125, 8.116, 12.083], [0.16, 0.819, 11.753], [2.05, 2.561, 12.082], [7.253, 10.316, 12.031], [5.297, 2.432, 10.496], [0.121, 3.906, 9.197], [8.699, 10.322, 8.072], [7.564, 8.158, 9.179], [6.705, 5.478, 10.872], [6.053, 3.825, 12.69], [0.309, 6.627, 9.464], [1.569, 1.699, 9.655], [2.088, 3.343, 7.562], [1.238, 4.988, 11.332], [8.4, 9.53, 9.424], [4.466, 3.158, 9.277], [7.773, 3.095, 10.769], [6.789, 1.316, 12.478], [5.295, 6.881, 6.592], [6.267, 0.498, 21.115], [7.774, 0.547, 24.751], [7.446, 9.297, 22.938], [0.849, 2.204, 20.074], [8.129, 0.657, 18.356], [0.947, 7.615, 21.084], [10.215, 0.552, 24.7], [4.917, 9.303, 22.741], [2.242, 1.449, 18.869], [8.74, 3.717, 18.068], [1.084, 4.047, 23.226], [2.523, 4.046, 24.753], [4.964, 7.551, 24.7], [8.92, 5.797, 24.326], [6.127, 0.029, 18.413], [7.774, 4.047, 24.755], [2.197, 2.297, 22.938], [3.822, 3.451, 17.523], [9.025, 7.912, 18.154], [8.75, 9.68, 17.16], [3.973, 0.392, 18.39], [7.557, 2.429, 19.345], [2.524, 0.546, 24.752], [8.928, 7.181, 20.322], [2.239, 3.513, 16.217], [4.977, 4.304, 16.198], [7.446, 2.298, 22.939], [3.668, 5.796, 24.327], [3.669, 9.295, 24.326], [6.334, 4.048, 23.228], [1.041, 4.054, 21.041], [10.479, 5.772, 20.478], [10.298, 9.4, 20.577], [2.196, 9.297, 22.938], [0.222, 3.435, 18.524], [6.147, 7.424, 21.089], [9.68, 4.533, 16.327], [8.572, 7.085, 16.382], [7.177, 5.061, 18.221], [4.561, 2.464, 19.256], [1.019, 0.411, 21.136], [4.302, 9.225, 19.723], [6.004, 2.418, 20.535], [1.083, 0.547, 23.227], [8.92, 2.297, 24.328], [10.215, 4.052, 24.697], [10.169, 2.304, 22.742], [2.888, 9.581, 17.312], [7.775, 7.547, 24.752], [1.084, 7.547, 23.224], [8.919, 9.297, 24.327], [2.524, 7.545, 24.75], [10.168, 9.306, 22.741], [10.167, 5.806, 22.741], [6.305, 9.2, 20.069], [1.376, 6.561, 16.077], [4.203, 1.549, 16.799], [7.294, 5.913, 20.114], [2.196, 5.796, 22.938], [1.045, 4.911, 17.194], [6.333, 7.547, 23.226], [8.864, 4.617, 20.134], [6.333, 0.546, 23.226], [6.969, 7.628, 18.656], [7.446, 5.796, 22.94], [10.215, 7.552, 24.697], [2.829, 5.118, 18.277], [3.669, 2.296, 24.328], [4.919, 2.303, 22.744], [4.964, 4.051, 24.699], [4.965, 0.548, 24.698], [4.917, 5.806, 22.743], [9.955, 0.982, 19.263], [9.511, 2.573, 14.185], [6.426, 6.327, 16.551], [3.17, 7.351, 16.97], [10.488, 6.202, 18.502], [3.609, 7.43, 20.947], [8.421, 2.075, 16.954], [8.357, 9.619, 19.884], [7.713, 5.604, 13.583], [6.268, 0.025, 15.423], [0.816, 0.129, 17.285], [0.305, 8.906, 18.714], [9.717, 6.299, 14.719], [3.906, 3.192, 14.442], [6.277, 4.314, 21.068]]}, "structure_after_r2SCAN": {"cell_angstrom": [10.5, 10.5, 30.0], "elements": "O Si O Si O O O Si Si Si Si O O O O O O O Si O O O O O O O O Si Si O O O Si Si Si Si O O O O O Si O Si Si O O Si O O O Si Si Si O O Si O O O O O O O O O O Si Si O O Si O O O Hf Hf O O O O Hf Hf O O Hf O O O Hf Hf O Hf O O O O O O Hf Hf Hf O Hf Hf O O O O O O O O O Hf Hf Hf O O O O Hf Hf O O O Hf O O Hf O Hf Hf O Hf O O O O Hf O O O O O Cs Pb Pb O Pb O O O Cs Pb O Pb Pb O", "tags": "000111001000100001110011001000101100001100001110000111111100111110111110122111221122221221111121112222111211111111122221222222111121212122122222111111111111111", "positions_angstrom": [[5.39, 8.342, 5.879], [2.246, 3.444, 5.963], [2.34, 6.485, 7.947], [2.347, 8.955, 11.596], [9.141, 5.265, 10.706], [6.16, 9.316, 12.629], [1.194, 2.421, 5.245], [0.856, 8.887, 6.461], [7.816, 4.606, 10.097], [4.861, 2.137, 6.577], [2.404, 6.354, 6.318], [0.125, 1.775, 7.57], [9.746, 9.312, 10.3], [1.341, 10.381, 6.024], [5.27, 7.155, 8.194], [6.27, 3.005, 6.589], [5.158, 4.375, 8.438], [3.192, 3.872, 10.034], [1.651, 1.326, 11.202], [5.519, 6.737, 12.704], [3.773, 2.955, 5.67], [7.704, 4.504, 8.473], [8.726, 9.928, 12.651], [3.456, 4.812, 12.661], [3.962, 6.274, 5.949], [1.108, 8.76, 8.059], [2.353, 8.066, 10.241], [6.443, 4.4, 7.442], [5.823, 9.786, 6.492], [7.312, 9.922, 5.904], [7.409, 10.409, 10.429], [1.628, 7.661, 5.723], [6.561, 5.49, 12.481], [6.417, 2.705, 11.606], [0.986, 2.712, 8.55], [5.941, 8.342, 9.05], [6.418, 5.698, 6.45], [5.719, 9.681, 8.121], [2.618, 0.035, 11.318], [0.851, 8.898, 12.304], [4.353, 1.982, 8.128], [0.433, 1.247, 6.067], [5.031, 0.62, 6.019], [8.786, 10.09, 6.456], [10.121, 9.843, 11.789], [5.229, 8.334, 10.478], [3.59, 8.474, 12.513], [1.553, 7.498, 8.96], [9.752, 8.802, 6.193], [9.444, 0.815, 5.604], [1.853, 4.984, 5.628], [2.59, 4.125, 11.564], [0.136, 5.197, 10.167], [5.124, 8.151, 12.079], [0.18, 0.868, 11.752], [2.124, 2.596, 12.061], [7.254, 10.355, 12.036], [5.249, 2.465, 10.522], [0.121, 3.906, 9.197], [8.699, 10.322, 8.072], [7.566, 8.176, 9.177], [6.664, 5.492, 10.815], [6.099, 3.876, 12.692], [0.306, 6.621, 9.444], [1.578, 1.709, 9.65], [2.088, 3.343, 7.562], [1.207, 4.976, 11.33], [8.396, 9.551, 9.44], [4.445, 3.17, 9.276], [7.739, 3.1, 10.747], [6.776, 1.353, 12.475], [5.295, 6.881, 6.592], [6.117, 1.002, 21.036], [7.543, 1.054, 24.652], [7.215, 9.804, 22.839], [0.674, 2.726, 19.938], [8.007, 1.156, 18.167], [0.737, 8.12, 20.952], [9.984, 1.059, 24.601], [4.686, 9.811, 22.642], [2.172, 2.163, 18.778], [8.487, 4.264, 17.949], [0.853, 4.554, 23.128], [2.292, 4.553, 24.654], [4.734, 8.059, 24.601], [8.689, 6.305, 24.228], [6.011, 0.523, 18.286], [7.543, 4.554, 24.656], [1.966, 2.804, 22.84], [3.559, 3.896, 17.597], [8.771, 8.35, 18.019], [8.617, 10.126, 17.01], [3.858, 0.952, 18.342], [7.546, 2.875, 19.299], [2.293, 1.054, 24.654], [8.732, 7.72, 20.228], [2.049, 3.955, 16.104], [4.757, 4.798, 16.303], [7.215, 2.806, 22.84], [3.438, 6.304, 24.229], [3.438, 9.803, 24.227], [6.103, 4.556, 23.129], [0.802, 4.543, 20.948], [10.261, 6.254, 20.389], [10.116, 9.865, 20.447], [1.965, 9.804, 22.839], [-0.078, 3.911, 18.433], [5.944, 7.978, 21.003], [9.472, 5.01, 16.193], [8.135, 7.494, 16.306], [6.892, 5.575, 18.207], [4.551, 2.916, 19.16], [0.775, 0.926, 21.01], [4.151, 9.849, 19.672], [5.974, 2.919, 20.457], [0.852, 1.055, 23.128], [8.689, 2.805, 24.229], [9.984, 4.56, 24.598], [9.938, 2.812, 22.644], [2.694, 10.214, 17.25], [7.544, 8.054, 24.653], [0.853, 8.055, 23.126], [8.688, 9.804, 24.228], [2.293, 8.053, 24.652], [9.937, 9.814, 22.642], [9.937, 6.313, 22.642], [6.176, 9.741, 19.973], [1.19, 7.122, 16.204], [4.049, 2.047, 16.7], [7.078, 6.43, 20.088], [1.965, 6.303, 22.839], [0.85, 5.326, 17.046], [6.103, 8.055, 23.128], [8.634, 5.146, 20.076], [6.102, 1.054, 23.127], [6.762, 8.163, 18.591], [7.216, 6.304, 22.842], [9.984, 8.06, 24.598], [2.419, 5.331, 18.386], [3.438, 2.804, 24.23], [4.688, 2.81, 22.645], [4.733, 4.559, 24.6], [4.734, 1.056, 24.6], [4.687, 6.313, 22.644], [9.916, 1.38, 18.969], [9.306, 3.003, 14.097], [5.919, 6.85, 16.656], [2.21, 8.083, 17.923], [10.191, 6.647, 18.384], [3.451, 8.141, 21.022], [8.171, 2.616, 16.827], [8.209, 10.164, 19.754], [7.805, 5.677, 13.429], [5.892, 0.114, 15.382], [0.616, 0.695, 17.068], [0.187, 9.317, 18.522], [9.458, 6.789, 14.717], [3.837, 3.505, 14.594], [6.079, 4.822, 20.985]]}, "run_times": ["melt and quench of 2 cells with the learned potential PET-MAD, 64 runs (159 atoms): 3,173 to 6,071 s each on 4 vCPUs (AMD EPYC).", "r²SCAN relaxation, 127 runs (159 atoms): 117 to 1,198 s each on 16 vCPUs (AMD EPYC, Intel Xeon).", "HSE06 single point, 4 runs (159 atoms): 474 to 796 s each on 16 vCPUs (AMD EPYC, Intel Xeon)."]}